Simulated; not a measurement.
{"material": "amorphous Ge₃₉As₃₁Te₃₀", "family": "selector and phase-change alloys", "design": {"base": "Te", "second": "Ge", "second_percent": 39, "third": "As", "third_percent": 31, "fourth": null, "fourth_percent": 0}, "nominal_atomic_percent": {"As": 31.0, "Ge": 39.0, "Te": 30.0}, "method": "One cell of this glass, which learned potentials quenched from the melt and DFT then relaxed. One cell's values scatter about the glass's. The melts were cooled under a load, which was chosen to bring six trial glasses near their measured densities. So fast a quench leaves more disorder than a real glass has, and the composition may really crystallise or unmix. VASP then calculated the cells in r²SCAN+rVV10 at one k-point, without spin. A cell counts as relaxed if no force is over 0.15 eV/Å. A learned potential proposes how the ions follow a strain or a field, and directions in which it slides are pinned. That can leave one cell's modulus a fifth too high. The moduli are Voigt's averages, an upper bound. Neighbours are counted within 0.4 Å of the sum of their covalent radii but not across four-membered rings, and their means are over the atoms. The mean bond length averages each kind of bond's median. The formation energy is from the elements' crystals and molecules, whose runs had their own cutoff and k-meshes, with no correction. The electrons' responses are plain r²SCAN's. The spectrum is of independent electrons on a finer mesh, with the empty bands raised by HSE06's shift. Tauc's line is fitted where α is 100,000 to 400,000 per cm. The index is at 1550 nm, from that spectrum alone. The index leaves out the defects' absorption, below the Tauc gap or under 0.25 eV in r²SCAN. A nearly gapless cell's index can be a fifth from the others'.", "check_against_measurements": {"summary": "Against measurements on chalcogenide films and glasses, this method's mean error, and its root-mean-square error in a change, were: density 3% low and 4% (32 cases, and 1 with no value); Young's modulus 14% low and 20% (32 cases); index 7% high and 11% (18 cases); dielectric constant κ 4% high and 24% (8 cases, and 2 with no value); Tauc gap 22% low and 29% (27 cases). Over amorphous materials of all sorts, they were 1% high and 2% for 50 bond lengths, and 1% high and 13% for 53 coordination numbers. Between like materials the Tauc gap did no better than predicting no change. There were too few cases to judge dielectric constant κ. No formation energy or thermal conductivity was compared.", "properties": {"density": {"bar": "met", "least_change_taken_as_resolved": "10%"}, "Young's modulus": {"bar": "missed, with an error in a change of 20%, against a bar of 13% and 44% for predicting no change", "least_change_taken_as_resolved": "22%"}, "refractive index": {"bar": "missed, with an error in a change of 11%, against a bar of 3.5% and 22% for predicting no change", "least_change_taken_as_resolved": "13%"}, "mean bond length": {"bar": "missed, with an error in a change of 2.7% among films, against a bar of 2% and 22% for predicting no change", "least_change_taken_as_resolved": "4%"}, "mean coordination number": {"bar": "missed, with an error in a change of 13% (15% among films), against a bar of 10% and 69% for predicting no change", "least_change_taken_as_resolved": "17%"}}, "failed": {"Tauc gap, between like materials": "an error in a change of 29%, against a bar of 9% and 24% for predicting no change"}}, "atoms_in_the_cell": {"As": 30, "Ge": 38, "Te": 29}, "density_g_per_cm3": 5.402, "youngs_modulus_gpa": 42.091, "mean_coordination": 3.113, "mean_bond_length_angstrom": 2.591, "formation_energy_ev_per_atom": 0.086, "refractive_index": 4.807, "tauc_gap_ev": 0.477, "bulk_modulus_gpa": 28.981, "shear_modulus_gpa": 16.73, "hse06_gap_between_levels_at_gamma_ev": 0.662, "failures": ["It gave no response to a field. Its Born charges missed their sum rule by over 0.1 e an atom, as a stalled run's can, and it is left out."], "structure_from_the_learned_potential": {"cubic_cell_side_angstrom": 13.857, "positions_angstrom": {"As": [[9.245, 1.276, 13.646], [4.37, 13.531, 5.489], [4.333, 10.041, 3.741], [1.443, 0.13, 9.067], [5.017, 2.829, 0.524], [2.955, 1.525, 13.744], [7.593, 0.677, 11.791], [9.28, 11.701, 7.402], [5.807, 10.729, 7.641], [6.608, 5.858, 9.639], [5.718, 11.645, 2.442], [8.367, 0.012, 1.693], [6.634, 8.571, 6.871], [8.827, 5.558, 5.995], [11.309, 11.55, 5.957], [5.688, 4.51, 5.087], [7.665, 11.568, 4.028], [5.946, 2.781, 7.006], [4.967, 6.609, 11.321], [4.946, 8.741, 0.423], [3.969, 3.028, 10.676], [6.551, 8.076, 12.473], [0.37, 0.122, 5.296], [3.119, 9.085, 12.644], [8.8, 4.387, 2.287], [11.057, 0.133, 10.488], [3.689, 3.287, 4.18], [12.861, 11.954, 7.865], [9.319, 6.344, 3.722], [10.472, 10.002, 10.808]], "Ge": [[1.549, 7.271, 0.597], [12.205, 5.871, 13.296], [2.044, 4.622, 11.729], [3.851, 13.526, 12.382], [10.862, 10.938, 13.182], [6.046, 2.629, 12.151], [10.889, 11.872, 9.281], [7.19, 3.171, 3.69], [3.753, 1.96, 6.231], [8.457, 8.605, 10.078], [3.093, 11.416, 5.401], [13.82, 7.213, 6.783], [6.571, 9.459, 4.629], [5.007, 4.212, 8.744], [2.582, 0.17, 1.894], [0.329, 9.977, 8.643], [11.729, 0.079, 5.373], [10.191, 0.812, 3.397], [9.409, 1.416, 9.069], [8.841, 9.249, 7.702], [10.735, 3.704, 5.607], [12.845, 6.341, 3.182], [10.914, 13.44, 12.903], [3.892, 8.576, 10.287], [13.508, 0.903, 10.725], [6.392, 1.477, 2.108], [3.607, 0.629, 10.151], [6.73, 12.917, 6.488], [2.522, 11.458, 12.638], [9.526, 10.084, 2.773], [10.176, 7.467, 6.684], [2.475, 5.236, 5.022], [4.735, 13.794, 3.089], [12.383, 8.729, 9.867], [12.84, 9.952, 0.561], [7.485, 4.522, 11.487], [11.6, 3.444, 12.577], [3.475, 7.263, 3.825]], "Te": [[13.684, 7.636, 11.885], [4.013, 6.343, 1.246], [8.041, 6.149, 13.431], [3.571, 6.03, 7.451], [11.701, 1.78, 7.538], [11.984, 8.366, 5.036], [8.649, 1.787, 5.372], [1.795, 11.602, 1.273], [8.519, 10.39, 0.28], [13.532, 3.599, 10.58], [7.101, 7.549, 2.907], [9.797, 3.821, 10.437], [1.715, 6.584, 9.699], [1.712, 2.464, 7.782], [11.77, 6.487, 8.536], [1.028, 8.219, 3.158], [0.633, 11.49, 4.533], [6.469, 10.465, 10.189], [13.33, 0.565, 13.364], [0.341, 4.804, 0.863], [11.664, 11.756, 2.308], [3.172, 10.326, 7.765], [11.136, 3.226, 2.647], [0.686, 1.526, 3.09], [0.406, 11.462, 11.011], [5.869, 0.301, 8.955], [6.195, 12.765, 13.165], [11.256, 7.737, 1.119], [13.787, 4.764, 5.52]]}}, "structure_relaxed_by_dft": {"cubic_cell_side_angstrom": 13.885, "positions_angstrom": {"As": [[9.158, 1.242, 13.557], [4.513, 13.613, 5.402], [4.461, 10.098, 3.549], [1.358, 0.123, 9.094], [4.916, 2.858, 0.456], [2.881, 1.5, 13.783], [7.477, 0.639, 11.715], [9.405, 11.66, 7.396], [5.92, 10.803, 7.685], [6.6, 5.896, 9.739], [5.994, 11.75, 2.385], [8.284, 0.087, 1.605], [6.622, 8.619, 6.882], [8.866, 5.422, 6.028], [11.525, 11.637, 6.066], [5.775, 4.511, 5.079], [7.77, 11.609, 4.113], [6.011, 2.742, 6.983], [4.892, 6.623, 11.366], [4.894, 8.909, 0.362], [3.948, 3.039, 10.612], [6.479, 8.115, 12.504], [0.522, 0.104, 5.447], [3.035, 9.121, 12.609], [8.815, 4.411, 2.193], [11.061, 0.172, 10.492], [3.719, 3.396, 4.15], [13.029, 11.918, 8.001], [9.326, 6.288, 3.742], [10.448, 9.984, 10.802]], "Ge": [[1.454, 7.606, 0.802], [12.189, 5.797, 13.439], [2.144, 4.543, 11.867], [3.74, 13.552, 12.355], [10.876, 10.887, 13.147], [5.97, 2.628, 12.121], [10.969, 11.881, 9.308], [7.252, 3.148, 3.647], [3.757, 2.0, 6.182], [8.501, 8.488, 10.051], [3.281, 11.449, 5.302], [13.801, 7.325, 6.627], [6.606, 9.501, 4.634], [5.093, 4.202, 8.733], [2.613, 0.127, 1.923], [0.452, 9.914, 8.849], [11.833, 0.215, 5.484], [10.36, 0.787, 3.081], [9.439, 1.56, 9.096], [8.869, 9.224, 7.688], [10.771, 3.606, 5.53], [12.78, 6.251, 3.182], [10.845, 13.4, 12.882], [3.82, 8.585, 10.246], [13.519, 0.916, 10.81], [6.371, 1.56, 2.012], [3.552, 0.639, 10.118], [6.847, 12.957, 6.339], [2.417, 11.482, 12.689], [9.629, 10.155, 2.738], [10.166, 7.38, 6.739], [2.506, 5.301, 5.104], [4.827, 13.836, 3.006], [12.399, 8.714, 9.93], [12.821, 9.895, 0.586], [7.48, 4.526, 11.588], [11.532, 3.33, 12.726], [3.49, 7.415, 3.979]], "Te": [[13.623, 7.602, 11.992], [3.949, 6.582, 1.335], [7.936, 6.173, 13.58], [3.578, 6.01, 7.556], [11.735, 2.06, 7.691], [11.831, 8.355, 4.983], [8.78, 1.644, 5.172], [1.794, 11.581, 1.335], [8.532, 10.365, 0.278], [13.585, 3.586, 10.734], [7.083, 7.497, 3.0], [9.807, 3.905, 10.511], [1.659, 6.492, 9.852], [1.66, 2.439, 7.752], [11.851, 6.474, 8.531], [0.956, 8.187, 3.488], [0.736, 11.503, 4.639], [6.433, 10.228, 10.282], [13.245, 0.499, 13.459], [0.482, 5.002, 0.885], [11.734, 11.803, 2.299], [3.321, 10.444, 7.707], [11.212, 3.356, 2.297], [0.698, 1.415, 3.156], [0.305, 11.483, 11.112], [5.806, 0.234, 8.898], [6.07, 12.77, 13.099], [11.163, 7.727, 1.184], [13.826, 4.785, 5.51]]}}, "run_times": ["melt and quench on a learned NEP in LAMMPS, and an anneal on PET-MAD-S 1.6, 6 runs (97 to 103 atoms): 683 to 1,017 s each on 4 vCPUs (AMD EPYC, Intel Xeon).", "r²SCAN+rVV10 relaxation in VASP, 6 runs (97 to 103 atoms): 374 to 1,171 s each on 16 vCPUs (AMD EPYC, Intel Xeon).", "r²SCAN response to a field in VASP, 2 runs (97 atoms): 3,682 to 7,134 s each on 16 vCPUs (AMD EPYC, Intel Xeon).", "r²SCAN+rVV10 elastic constants in VASP, 6 runs (97 to 103 atoms): 760 to 1,386 s each on 16 vCPUs (AMD EPYC, Intel Xeon).", "HSE06 levels in VASP, 4 runs (97 to 103 atoms): 191 to 267 s each on 16 vCPUs (AMD EPYC).", "r²SCAN optical spectrum in VASP, 4 runs (97 to 103 atoms): 506 to 739 s each on 16 vCPUs (AMD EPYC, Intel Xeon).", "r²SCAN response to a field in VASP, with no result, 2 runs: 52 to 86 s each on 16 vCPUs (AMD EPYC, Intel Xeon)."]}